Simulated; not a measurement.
{"material": "amorphous B₃₄Y₃₀Si₁₉Al₁₇ oxynitride with 5% N", "nominal_atomic_percent": {"Al": 6.65, "B": 13.3, "N": 3.04, "O": 57.83, "Si": 7.43, "Y": 11.74}, "how_its_cells_were_made": "The learned potential PET-MAD-S 1.6 cooled 6 melts of about 100 atoms (starting temperature 3500 to 4300 K) at 97 to 120 K/ps, with its pressure corrected to DFT's, to 45% of their starting temperature, and then to 300 K in a few ps. VASP, in r²SCAN+rVV10 without spin, then relaxed each glass's atoms and volume at 0 K. Springs kept the hot anions from pairing. So fast a quench leaves more disorder than a real glass has, and the composition may really crystallise or unmix.", "cell": "Number 2 of 6. One cell's values scatter about the glass's.", "atoms_in_the_cell": {"Al": 6, "B": 13, "N": 3, "O": 58, "Si": 8, "Y": 12}, "structure": {"method": "A learned potential's quench, last relaxed in r²SCAN+rVV10 by our DFT code.", "cubic_cell_side_angstrom": 10.748, "positions_angstrom": {"Al": [[4.75, 7.8, 8.28], [7.23, 1.86, 8.59], [9.85, 5.55, 3.87], [2.93, 3.06, 2.93], [3.24, 3.32, 9.62], [1.28, 7.63, 3.14]], "B": [[8.44, 6.01, 10.46], [8.0, 4.06, 8.92], [1.59, 7.76, 0.32], [2.61, 4.8, 7.57], [3.61, 5.75, 2.29], [0.49, 3.5, 0.02], [4.39, 1.25, 8.67], [9.24, 10.59, 2.15], [2.08, 4.01, 5.44], [6.42, 9.95, 3.22], [4.31, 0.65, 2.01], [10.23, 1.52, 10.03], [0.22, 3.48, 2.4]], "N": [[5.69, 0.05, 2.13], [8.56, 5.34, 9.21], [2.23, 5.24, 6.24]], "O": [[2.76, 6.44, 3.15], [2.14, 10.13, 6.05], [5.99, 4.24, 3.15], [2.4, 0.76, 3.99], [9.19, 0.94, 9.25], [5.71, 8.28, 5.81], [6.63, 0.42, 10.12], [1.1, 9.38, 3.63], [5.53, 9.37, 8.49], [8.12, 5.82, 3.66], [1.29, 2.6, 2.48], [10.65, 4.0, 1.17], [4.69, 6.4, 1.75], [10.29, 3.89, 3.51], [10.33, 5.48, 5.58], [5.59, 1.45, 8.0], [1.97, 6.42, 0.23], [7.63, 3.52, 4.94], [8.21, 0.03, 1.21], [1.78, 3.53, 10.49], [0.49, 7.18, 7.41], [1.45, 7.37, 4.99], [3.65, 9.04, 4.03], [6.03, 5.79, 5.27], [9.77, 9.32, 1.89], [6.24, 8.69, 0.26], [10.29, 1.24, 6.74], [7.83, 0.47, 7.32], [10.36, 2.85, 9.91], [7.61, 5.72, 0.79], [10.44, 6.84, 2.89], [0.2, 0.67, 0.04], [3.47, 4.43, 2.02], [3.41, 7.91, 7.18], [8.13, 7.17, 6.33], [10.24, 9.67, 8.01], [8.3, 3.24, 7.8], [4.01, 7.46, 9.86], [8.03, 9.07, 9.12], [1.82, 8.37, 1.51], [3.34, 10.64, 1.47], [1.12, 3.12, 5.77], [4.16, 4.76, 10.19], [7.08, 3.34, 9.7], [5.93, 6.62, 7.78], [9.8, 0.79, 2.87], [4.84, 1.31, 5.36], [6.9, 10.64, 4.28], [3.02, 3.52, 7.83], [3.42, 0.51, 8.04], [1.06, 8.47, 10.02], [4.17, 1.91, 9.86], [2.49, 5.71, 8.57], [3.08, 3.59, 4.61], [4.2, 1.95, 2.44], [6.79, 2.31, 1.45], [9.16, 7.23, 10.64], [6.56, 8.63, 2.94]], "Si": [[2.36, 9.95, 4.46], [6.6, 9.51, 9.7], [6.56, 6.99, 6.32], [9.42, 0.3, 7.67], [3.2, 6.07, 9.98], [0.88, 6.35, 6.1], [6.95, 4.85, 4.26], [6.8, 0.79, 1.0]], "Y": [[1.12, 0.29, 2.14], [8.3, 7.49, 2.05], [5.89, 10.47, 6.38], [1.74, 9.08, 7.89], [9.15, 7.27, 8.15], [9.81, 9.47, 10.39], [5.91, 4.32, 0.89], [2.81, 1.56, 6.13], [6.12, 2.03, 3.78], [9.65, 3.12, 5.92], [3.79, 7.12, 5.16], [4.51, 8.6, 1.59]]}}, "density": {"method": "The volume that VASP's r²SCAN+rVV10 gave after the learned potential's quench.", "known_error": "It was 4% from the measured density (root mean square) in 45 oxide glasses and dense films.", "g_per_cm3": 3.43}, "thermal_conductivity": {"method": "Calculated by the harmonic theory of Allen and Feldman, in r²SCAN+rVV10 without spin, by our plane-wave PAW DFT code. That relaxed the cell's atoms again at its volume, to 0.003 eV/Å, and found its force constants by perturbation theory, at 500 eV and Γ. They were interpolated to 4×4×4 wavevectors, with the long-ranged forces of the Born charges. A mode's diffusivity sums its couplings to the others by the heat flux, and we gave that sum's delta function a Gaussian's standard deviation of 1.4 meV, which is four spacings of the lower half of the modes. The modes have Bose–Einstein statistics, and the structure is frozen at every temperature. Anharmonicity, the long free paths of sound waves, any electrons' heat and a film's interfaces are left out.", "known_error": "It usually reads low, and it failed its check on films. For about 55 bulk oxide glasses at room temperature, it gave a median 0.8 of the measured value, and 0.65 to 1.1 for eight in ten. About a quarter of those were measured as diffusivities, which we multiplied by our own heat capacities. For 19 oxide and nitride films the median was 0.8 too, but that range was 0.5 to 1.6, and it predicted the changes between one laboratory's films no better than assuming none. In–Zn and In–Ga–Zn oxides read 0.45 to 0.75, and no oxide of Hf or Zr could be checked. Other temperatures are nearly unchecked, and the cold values can be much lower still, as Si₃N₄'s was at 100 K.", "cautions": ["Some of these results are doubtful; see the notes after them."], "at_300_k_w_per_m_k": 0.706, "along_x_y_and_z_at_300_k_w_per_m_k": [0.627, 0.768, 0.724], "by_temperature_w_per_m_k": {"100 K": 0.387, "150 K": 0.519, "200 K": 0.605, "250 K": 0.664, "300 K": 0.706, "400 K": 0.763, "500 K": 0.798, "600 K": 0.821}, "notes_on_the_results": {"cautions": ["In this cell, some interpolated modes away from Γ are imaginary, and are left out."]}}, "dielectric_response": {"method": "Perturbation theory in r²SCAN+rVV10 by our DFT code, on a shifted 2×2×2 mesh, with the ions' part from the harmonic modes at Γ. One soft mode can dominate that part in a cell.", "known_error": "These weren't themselves checked against measurements. In 356 oxide cells both constants were a median 2% above those of a method in VASP, whose static constant erred by about 25% against measured oxides. That one was 1.6 to 1.8 times too high for five of nine films with much La or Zr, and only 0.4 to 0.6 of the four highest measured constants, those of Nb₂O₅, SrTa₂O₆, LaLuO₃ and a bismuth borate.", "electronic_dielectric_constant": 2.92, "static_dielectric_constant": 9.4, "mean_born_charges_e": {"Al": 2.84, "B": 2.1, "N": -2.08, "O": -1.85, "Si": 3.14, "Y": 3.66}}, "run_times": ["r²SCAN+rVV10 relaxation, perturbation theory with a field and Allen–Feldman sums in our DFT code (100 atoms): 471 s on 16 vCPUs (AMD EPYC)."]}